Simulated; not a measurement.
{"formula": "CoMn2Fe3(PO4)6", "space_group": "P1", "property": "band gap", "method": {"name": "HSE06, without phonons or spin–orbit coupling", "program": "dft", "known_error": "In our tests on 44 magnetic insulators of 3d metals, HSE06 missed the measured gap, mostly an edge of absorption, by 0.7 eV on average, and was usually too wide."}, "notes": ["The least direct gap is taken within one spin.", "Coordinates of k are in the reciprocal axes of the conventional cell.", "The remaining notes are on the crystal's structure and ground state.", "r²SCAN+U can choose the wrong magnetic order, or give one to a crystal that really has none.", "With a U, an order of the d orbitals can distort a crystal far more than it really does."], "caution": "The crystal's structure or ground state is in some doubt; see the notes after the results.", "structure": {"cell": {"a": 8.203, "b": 8.235, "c": 8.558, "alpha": 93.29, "beta": 117.72, "gamma": 117.09}, "sites": [["Co", "1a", 0, 0, 0], ["Mn", "1a", 0.6972, 0.6376, 0.3393], ["Mn", "1a", 0.7005, 0.1385, 0.8406], ["Fe", "1a", 0.399, 0.2781, 0.6806], ["Fe", "1a", 0.4002, 0.7805, 0.181], ["Fe", "1a", 0.9968, 0.497, 0.5004], ["P", "1a", 0.1747, 0.3849, 0.8757], ["P", "1a", 0.2201, 0.8945, 0.8044], ["P", "1a", 0.4878, 0.1981, 0.375], ["P", "1a", 0.4951, 0.6854, 0.5906], ["P", "1a", 0.9034, 0.5933, 0.0907], ["P", "1a", 0.9109, 0.0777, 0.3054], ["O", "1a", 0.0294, 0.7432, 0.6083], ["O", "1a", 0.0537, 0.4568, 0.7346], ["O", "1a", 0.1211, 0.9768, 0.8706], ["O", "1a", 0.1235, 0.0973, 0.4462], ["O", "1a", 0.1297, 0.6335, 0.1638], ["O", "1a", 0.2661, 0.2996, 0.8046], ["O", "1a", 0.2694, 0.6451, 0.5209], ["O", "1a", 0.2758, 0.1803, 0.2355], ["O", "1a", 0.3373, 0.8211, 0.9455], ["O", "1a", 0.3682, 0.5375, 0.0709], ["O", "1a", 0.4026, 0.0521, 0.7825], ["O", "1a", 0.5032, 0.0362, 0.3053], ["O", "1a", 0.5239, 0.5301, 0.6608], ["O", "1a", 0.5352, 0.2033, 0.5724], ["O", "1a", 0.5384, 0.6945, 0.4304], ["O", "1a", 0.6655, 0.889, 0.7487], ["O", "1a", 0.6713, 0.4029, 0.4005], ["O", "1a", 0.7271, 0.8747, 0.2809], ["O", "1a", 0.7341, 0.389, 0.9317], ["O", "1a", 0.8571, 0.5818, 0.2492], ["O", "1a", 0.8652, 0.0688, 0.1074], ["O", "1a", 0.8732, 0.7468, 0.0186], ["O", "1a", 0.8979, 0.2427, 0.3718], ["O", "1a", 0.9971, 0.2299, 0.9037]], "relaxed_in": "r²SCAN+U (U = 2.3 eV on Co, 1.7 eV on Mn and 2.5 eV on Fe)", "starting_structure": "a calculated one from the Materials Project"}, "values": {"band_gap_eV": 2.26, "gap_type": "between opposite spins", "valence_top_at": "zone-boundary point k = (0, 0.5, −0.5)", "conduction_bottom_at": "zone-boundary point k = (0.5, 0, 0)", "least_direct_gap_eV": 2.3, "least_direct_gap_at": "zone-boundary point k = (0.5, 0, 0)", "sizes_of_the_largest_moments_within_atomic_spheres_μB": {"Fe": 4.0, "Mn": 3.48, "Co": 3.08, "O": 0.13}}, "ground_state": {"method": "r²SCAN+U", "program": "dft", "energy_above_hull_meV_per_atom": 60, "band_gap_eV": 0.94, "magnetic_order": "ferrimagnetic", "kind_of_order_is_decided_in_this_method": false}, "notes_on_the_results": {"notes": ["The valence top is in the majority spin, and the conduction bottom in the other.", "The remaining notes are on the crystal's structure and ground state.", "The crystal's relaxation began in space group R3 with 36 atoms in the primitive cell, and didn't keep that symmetry."]}, "run_times": {"this_property": ["HSE06 single point with band energies (36 atoms, 3×3×3 k-mesh, bands at 9 k-points, spin-polarised): 2.7 min on 32 vCPUs (AMD EPYC)."]}}